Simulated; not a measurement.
{"formula": "CuMnGaSe3", "space_group": "Cm", "property": "phonon spectrum", "method": {"name": "harmonic phonons by finite displacements in r²SCAN", "program": "The DFT code for the forces and phonopy 4.13 for the dynamical matrices, with our own scripts for the force constants, their interpolation and the sums", "known_error": "In our tests of r²SCAN on magnetic insulators, mostly with a U, the highest optical frequency at Γ, without any longitudinal shift, was typically 1% from the measured one and at worst 35% (17 crystals), and the entropy, which lacks the spins' part, up to 22% too low (4). Those tests had phonopy's usual interpolation, and not this one, which hasn't been tested against measurement. It's least sure for the softest sound waves, which it can make too stiff or too soft, and so for the displacements, above all in layers, chains or molecules."}, "notes": ["The force constants are from frozen waves at 8 distinct wavevectors, on a superlattice that is at least 7 Å across.", "Its magnetic state has less symmetry than its space group, as has any distortion that comes with it, which can split modes, and where it makes two kinds of one named point, the softer is listed.", "On a superlattice under 10 Å across the displacements may be off by 5% or more, since it has few of the long waves on which they rest.", "The sums over the modes are given whether or not the crystal survives to each temperature, and leave out anharmonicity, thermal expansion and the spins' part.", "An instability between the calculated wavevectors could be missed, as could a weak one to a uniform strain.", "The Debye temperature is that of a Debye spectrum with the same mean frequency, and can lie far from the usual one, which rests on the sound waves.", "Wavevectors q are in the reciprocal axes of the conventional cell.", "The remaining notes are on the crystal's structure and ground state.", "r²SCAN can choose the wrong magnetic order, or give one to a crystal that really has none."], "caution": "Some of these results are doubtful; see the notes after them.", "structure": {"cell": {"a": 13.312, "b": 3.984, "c": 5.724, "beta": 115.42}, "sites": [["Cu", "2a", 0, 0, 0], ["Mn", "2a", 0.3331, 0, 0.3249], ["Ga", "2a", 0.6611, 0, 0.6381], ["Se", "2a", 0.1585, 0, 0.8938], ["Se", "2a", 0.5013, 0, 0.2332], ["Se", "2a", 0.8334, 0, 0.5933]], "relaxed_in": "r²SCAN", "starting_structure": "a calculated one, made by putting other elements into a structure from the Materials Project or the Crystallography Open Database and relaxing it with the learned potential PET-OMat"}, "values": {"has_imaginary_modes": false, "highest_frequency_cm-1": 272, "optical_frequencies_at_gamma_cm-1": [55, 73, 86, 92, 149, 154, 170, 188, 195, 202, 212, 220, 230, 242, 261], "frequencies_at_zone_boundary_cm-1": {"q = (1, 0, 0)": [35, 47, 54, 65, 69, 73, 102, 110, 162, 173, 190, 195, 202, 216, 220, 237, 250, 272], "q = (0, 0, 1/2)": [45, 50, 53, 57, 63, 70, 111, 128, 146, 179, 188, 197, 200, 219, 219, 234, 249, 270], "q = (1, 0, 1/2)": [47, 47, 49, 57, 64, 73, 114, 120, 151, 176, 190, 197, 200, 216, 220, 238, 253, 266], "q = (1/2, 1/2, 1/2)": [49, 50, 68, 75, 87, 89, 147, 154, 158, 173, 187, 200, 211, 217, 219, 228, 234, 259], "q = (1/2, 1/2, 0)": [57, 58, 70, 74, 82, 86, 137, 144, 164, 180, 187, 200, 211, 219, 221, 227, 234, 262]}, "dispersion_cm-1": {"(ζ, 0, 0)": {"ζ = 0": [0, 0, 0, 55, 73, 86, 92, 149, 154, 170, 188, 195, 202, 212, 220, 230, 242, 261], "ζ = 1/4*": [12, 17, 29, 54, 73, 83, 90, 145, 157, 171, 188, 195, 202, 214, 220, 231, 243, 262], "ζ = 1/2*": [23, 34, 52, 56, 72, 77, 84, 136, 159, 172, 189, 195, 202, 216, 220, 234, 245, 266], "ζ = 3/4*": [32, 47, 49, 68, 70, 77, 85, 123, 161, 172, 190, 195, 202, 216, 220, 236, 249, 270], "ζ = 1": [35, 47, 54, 65, 69, 73, 102, 110, 162, 173, 190, 195, 202, 216, 220, 237, 250, 272]}, "(0, ζ, 0)": {"ζ = 0": [0, 0, 0, 55, 73, 86, 92, 149, 154, 170, 188, 195, 202, 212, 220, 230, 242, 261], "ζ = 1/4*": [35, 43, 66, 78, 80, 89, 101, 156, 161, 168, 184, 199, 208, 214, 221, 233, 234, 259], "ζ = 1/2*": [56, 59, 68, 74, 82, 87, 135, 151, 161, 179, 187, 200, 211, 218, 222, 227, 235, 262], "ζ = 3/4*": [53, 57, 59, 66, 72, 99, 123, 129, 158, 174, 183, 200, 208, 214, 223, 235, 238, 267], "ζ = 1": [35, 47, 54, 65, 69, 73, 102, 110, 162, 173, 190, 195, 202, 216, 220, 237, 250, 272]}, "(0, 0, ζ)": {"ζ = 0": [0, 0, 0, 55, 73, 86, 92, 149, 154, 170, 188, 195, 202, 212, 220, 230, 242, 261], "ζ = 1/8*": [17, 19, 34, 54, 72, 84, 87, 146, 155, 170, 189, 195, 201, 213, 220, 232, 243, 261], "ζ = 1/4*": [32, 36, 52, 63, 70, 76, 80, 143, 153, 173, 190, 196, 201, 215, 220, 234, 245, 264], "ζ = 3/8*": [43, 48, 50, 59, 66, 73, 95, 137, 148, 176, 189, 197, 200, 218, 219, 234, 248, 268], "ζ = 1/2": [45, 50, 53, 57, 63, 70, 111, 128, 146, 179, 188, 197, 200, 219, 219, 234, 249, 270]}}, "density_of_states": {"bin_width_cm-1": 20, "percent_of_modes": [0, 2, 12, 12, 8, 2, 4, 9, 6, 9, 14, 13, 3, 5]}, "mean_frequency_cm-1": 152, "mean_frequency_by_element_cm-1": {"Cu": 117, "Mn": 162, "Ga": 170, "Se": 155}, "debye_temperature_of_the_mean_frequency_K": 292, "widest_gap_cm-1": 0, "zero_point_energy_meV_per_atom": 28.3, "vibrational_free_energy_meV_per_atom": {"50 K": 27, "100 K": 22, "200 K": 0, "298 K": -33, "600 K": -178, "1000 K": -430}, "vibrational_entropy_J_per_K_mol_atoms": {"50 K": 5.3, "100 K": 14.0, "200 K": 27.8, "298 K": 37.0, "600 K": 53.9, "1000 K": 66.5}, "isochoric_heat_capacity_J_per_K_mol_atoms": {"50 K": 8.6, "100 K": 16.7, "200 K": 22.2, "298 K": 23.6, "600 K": 24.6, "1000 K": 24.8}, "isochoric_specific_heat_at_298_K_J_per_g_K": 0.334, "mean_on_site_force_constant_N_per_m": {"Cu": 63, "Mn": 102, "Ga": 144, "Se": 134}, "rms_displacement_along_one_axis_at_298_K_Å": {"Cu": 0.139, "Mn": 0.123, "Ga": 0.108, "Se": 0.107}, "rms_displacement_along_one_axis_at_0_K_Å": {"Cu": 0.055, "Mn": 0.052, "Ga": 0.045, "Se": 0.044}, "rms_displacement_by_axis_at_298_K_Å": {"Cu": {"a": 0.144, "b": 0.133, "c": 0.142}, "Mn": {"a": 0.118, "b": 0.131, "c": 0.118}, "Ga": {"a": 0.107, "b": 0.107, "c": 0.111}, "Se": {"a": 0.105, "b": 0.109, "c": 0.108}}}, "ground_state": {"method": "r²SCAN", "program": "dft", "energy_above_hull_meV_per_atom": 22, "magnetic_order": "antiferromagnetic"}, "notes_on_the_results": {"notes": ["For the interpolation, each force constant is shared among its pair's periodic images, with weights that fall as the seventh power of their distance, and the shares are then adjusted to meet Born and Huang's conditions of rotational invariance and zero stress. That leaves the modes at the superlattice's own wavevectors as they were calculated.", "No Born charges could be had, so the LO–TO splitting is left out near Γ, and the top of each band of modes may be too low. So may the highest frequency, and any gap between the bands may be too wide or not be real.", "The zone's boundary is listed only where a wave doubles the cell. The softest mode there has 53% of its kinetic energy on Se, 23% on Cu and 17% on Ga, and moves the atoms mostly along b. Cu moves furthest.", "The spectrum has no gap wider than 6 cm⁻¹.", "The forces are those of its calculated antiferromagnetic order at 0 K.", "The dispersion's lines are in the reciprocal axes of the conventional cell, and run from Γ up to the wave that doubles the primitive cell. A point with * is interpolated, which is least sure for the lowest branches, and can make a real mode imaginary, or an imaginary one real. On a superlattice under 10 Å across, a low mode with * can be off by half or more, as one was in our test of HfVGe. The moments make some equivalent directions unlike. Each line is only one of those, and its indices don't say which. Without the LO–TO splitting, its longitudinal modes may be too low at ζ = 0, and any interpolated point is less sure.", "The remaining notes are on the crystal's structure and ground state.", "Without a U, the gap in r²SCAN of a compound with moments on an open d shell can be several times too narrow."]}, "run_times": {"this_property": ["r²SCAN single point, 163 runs (spin-polarised): from 28 s (12 atoms, 216 k-points) to 2.2 min (24 atoms, 108 k-points) on 16 vCPUs, summing to 3.0 h.", "PBEsol+U single point, 4 runs (12 atoms, spin-polarised): from 11 s (24 k-points, light settings) to 26 s (48 k-points) on 4 vCPUs (AMD EPYC), summing to 78 s.", "PBEsol+U single point, 2 runs (12 atoms, spin-polarised): 22 s (160 k-points) and 26 s (192 k-points) on 16 vCPUs (AMD EPYC).", "PBEsol+U search for the lowest filling of the orbitals, 2 runs (12 atoms, 12 k-points, spin-polarised, light settings): 11 to 22 s each on 4 vCPUs (AMD EPYC).", "PBEsol+U relaxation (12 atoms, 80 k-points, spin-polarised, 6 steps): 39 s on 16 vCPUs (AMD EPYC).", "PBEsol+U single point with band energies, 2 runs (12 atoms, 160 k-points, spin-polarised): 22 s (bands at 14 k-points) and 58 s (bands at 245 k-points) on 16 vCPUs (AMD EPYC).", "phonopy, phonon spectrum and thermal properties from given force constants (6 atoms): 2 s on 4 vCPUs (Intel Xeon).", "phonopy, phonon spectrum and thermal properties from given force constants (6 atoms): 1 s on 1 vCPU (Intel Xeon).", "phonopy, phonon density of states from given force constants (6 atoms): 1 s on 1 vCPU (Intel Xeon).", "phonopy, phonon dispersion from given force constants (6 atoms): 1 s on 1 vCPU (Intel Xeon).", "Together these used 48 vCPU-hours."]}}